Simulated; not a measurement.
{"subject": "a clean grain boundary", "material": "Mo (bcc)", "boundary": "Σ35 (513)[11-2] symmetric tilt boundary", "method": "Plane-wave PAW DFT in our DFT code, at 0 K, without vibrations or spin–orbit coupling. The cell is a periodic bicrystal of 94 atoms, with two equivalent boundaries about 13 Å apart. r²SCAN relaxed its atoms (to 0.01 eV/Å, from a shaken start in place of the program's test for saddles) and its third vector, with the other two held at r²SCAN's bulk lattice. The boundary's energy is the bicrystal's excess over the perfect crystal, on the same k-points in the plane. The work of separation is the energy to part one boundary into two faces in the same repeat, so it has no plastic work and no larger reconstruction. The faces are as the cut leaves them, and may keep part of the boundary. r²SCAN relaxed the faces on a coarser mesh, and their energy is on the bicrystal's. The values in PBEsol and RPBE are single points on r²SCAN's structures, scaled evenly to each method's own bulk volume. The bicrystal's mesh has 60 k-points, a Gaussian smearing of 0.15 eV is extrapolated to none, and the smooth cutoff's middle is 450 eV in r²SCAN, 450 eV in PBEsol and 450 eV in RPBE. The search for lower electronic states was on for these energies.", "search": "Potentials only proposed the structures. 1,065 trials, many with annealing, varied the grains' slide and the boundary's number of atoms, in repeats of up to 2 coincidence cells. Most ran on the learned potential NEP89, and the learned potential PET-MAD ranked the best. The first two searches, which were independent, ended on the same energy. r²SCAN relaxed 5 candidates, and this is the lowest that ended soundly, or the simplest within 0.003 J/m² plus 0.7% of it. The cut is the weakest that the potential found among 78 flat and wavy ones, with the two weakest compared in r²SCAN.", "lab_check": "This sort missed its lab check, of clean boundaries in metals. The median of three of our higher-energy boundaries stood for a polycrystal. The energies were measured hot, and ours are at 0 K. Works of separation are unchecked.", "our_tests": "These are of samples from all our crystals. Of 62 boundaries searched again, about three times as long and from other seeds, 4 fell by 3 to 5% in energy and no other by over 1%. In 30, grains 1.7 times as thick changed the energy by 1.3% on average (at most 6.5%), and the excess volume by 0.03 Å (10% of its mean). Relaxing 13 again, with no symmetry and the program's own tolerances and test for saddles, left 12 within 0.5%, while one grain of the other transformed. On six, VASP's r²SCAN was within 3% of our DFT code's in the work of separation, and in the energy within 4%, or 0.003 J/m² for a twin of 0.02.", "geometry": {"relation": "The upper grain is the lower one turned by 180° about the boundary's normal.", "disorientation_deg": 34.0, "lower_grain's_directions": {"x": "[11-2]", "y": "[-5 13 4]"}, "r²SCAN_lattice_constants_A": [3.151, 3.151, 3.151], "in_series": ["symmetric tilt about [11-2], at 122.9° (the tilt angle, which is 0° on (1-10))"]}, "boundary_energy_J_m2": {"r²SCAN": 2.251, "PBEsol": 2.215, "RPBE": 2.019}, "work_of_separation_J_m2": {"r²SCAN": 4.44, "PBEsol": 4.7, "RPBE": 3.81}, "agreement": "The methods agree on the sign of the boundary's energy, and span 10% of r²SCAN's value. The methods agree on the sign of the work of separation, and span 20% of r²SCAN's value.", "r²SCAN_form": {"about": "A bond joins atoms within 3.8 Å. An atom is disturbed if its nearest shells, of twelve or more atoms, lie, as a root mean square, over a tenth of the shortest bond from their places in either grain. A hole's radius is the distance from its middle to the nearest nucleus. Counts are for one boundary.", "excess_volume_A3_per_A2": 0.3, "repeat_in_coincidence_cells": 1, "repeat's_area_A2": 58.7, "the_boundary's_plane_is": "no mirror or glide plane", "disturbed_atoms_per_nm2": 34.1, "net_bonds_missing_per_nm2": 6.8, "bonds_cut_in_separation_per_nm2": 57.9, "shortest_distances_A": {"bicrystal": {"Mo–Mo": 2.38}, "bulk": {"Mo–Mo": 2.73}}, "roomiest_hole's_radius_A": {"bicrystal": 2.2, "bulk": 1.76}}, "r²SCAN_sites": {"about": "The 12 most disturbed of the boundary's unlike sites, and then the bulk's.", "columns": ["element", "height_over_the_boundary_A", "in_each_repeat", "bonds", "shortest_bond_A", "mean_bond_A", "voronoi_volume_A3", "bader_charge_e"], "rows": [["Mo", -0.39, 1, 12, 2.41, 2.9, 16.1, -0.16], ["Mo", 0.71, 1, 12, 2.38, 2.86, 15.3, -0.16], ["Mo", 0.75, 1, 12, 2.52, 2.87, 15.9, -0.18], ["Mo", -0.46, 1, 13, 2.59, 2.93, 16.5, -0.07], ["Mo", 0.82, 1, 14, 2.65, 2.99, 17.2, 0.06], ["Mo", -0.63, 1, 15, 2.62, 3.05, 17.4, 0.08], ["Mo", 1.19, 1, 16, 2.68, 3.16, 18.6, 0.08], ["Mo", 1.88, 1, 13, 2.41, 2.95, 15.8, -0.13], ["Mo", -0.87, 1, 15, 2.62, 3.08, 17.7, 0.08], ["Mo", 1.09, 1, 15, 2.65, 3.05, 17.3, 0.09], ["Mo", -1.47, 1, 13, 2.38, 2.92, 15.4, -0.13], ["Mo", -1.57, 1, 14, 2.52, 2.99, 16.5, -0.01], ["Mo", "bulk", null, 14, 2.73, 2.91, 15.6, 0.0]]}, "r²SCAN_other_forms": [{"repeat_in_coincidence_cells": 1, "boundary_energy_J_m2": 2.3, "excess_volume_A3_per_A2": 0.29}, {"repeat_in_coincidence_cells": 2, "boundary_energy_J_m2": 2.361, "excess_volume_A3_per_A2": 0.28}], "r²SCAN_structure": {"about": "The relaxed bicrystal, in Cartesian Å. One boundary lies at z = 12.81, and the other at about 0.", "cell": [[7.718, 0.0, 0.0], [-1.286, 7.61, 0.0], [0.0, 0.0, 25.622]], "atoms": ["Mo -0.05 4.13 0.71", "Mo 1.27 1.64 0.75", "Mo 1.24 6.85 0.82", "Mo 2.58 4.58 1.09", "Mo 3.86 2.24 1.19", "Mo 3.84 7.55 1.88", "Mo 5.11 5.13 2.00", "Mo 6.36 2.65 2.25", "Mo -0.01 0.26 2.49", "Mo -0.02 5.50 2.84", "Mo 1.32 3.07 3.06", "Mo 2.57 0.70 3.31", "Mo 2.54 5.91 3.57", "Mo 3.83 3.54 3.78", "Mo 5.11 1.16 4.10", "Mo 5.13 6.35 4.39", "Mo 6.41 3.97 4.64", "Mo -0.01 1.57 4.89", "Mo -0.02 6.80 5.18", "Mo 1.27 4.39 5.44", "Mo 2.56 2.01 5.71", "Mo 2.55 7.23 5.97", "Mo 3.84 4.84 6.23", "Mo 5.12 2.45 6.50", "Mo 6.41 0.05 6.77", "Mo 6.41 5.28 7.04", "Mo -0.02 2.89 7.29", "Mo 1.27 0.50 7.56", "Mo 1.27 5.72 7.85", "Mo 2.55 3.33 8.10", "Mo 3.83 0.93 8.37", "Mo 3.83 6.15 8.64", "Mo 5.12 3.77 8.88", "Mo 6.42 1.32 9.14", "Mo 6.41 6.59 9.48", "Mo 0.00 4.21 9.68", "Mo 1.25 1.83 9.94", "Mo 1.27 7.03 10.22", "Mo 2.55 4.67 10.54", "Mo 3.82 2.26 10.73", "Mo 3.84 7.39 11.10", "Mo 5.13 5.00 11.24", "Mo 6.37 2.53 11.34", "Mo -0.01 0.30 11.94", "Mo 0.05 5.67 12.18", "Mo 1.27 3.34 12.35", "Mo 2.60 0.86 12.42", "Mo 6.49 3.48 13.52", "Mo 5.16 5.97 13.56", "Mo 5.19 0.76 13.63", "Mo 3.86 3.03 13.90", "Mo 2.57 5.37 14.00", "Mo 2.59 0.06 14.69", "Mo 1.32 2.48 14.81", "Mo 0.08 4.96 15.06", "Mo 6.44 7.35 15.30", "Mo 6.45 2.11 15.65", "Mo 5.11 4.54 15.87", "Mo 3.87 6.91 16.12", "Mo 3.89 1.70 16.38", "Mo 2.60 4.07 16.59", "Mo 1.32 6.45 16.91", "Mo 1.30 1.26 17.20", "Mo 0.02 3.64 17.45", "Mo 6.44 6.04 17.70", "Mo 6.45 0.81 17.99", "Mo 5.16 3.22 18.25", "Mo 3.88 5.60 18.52", "Mo 3.88 0.38 18.78", "Mo 2.59 2.77 19.04", "Mo 1.31 5.16 19.31", "Mo 0.02 7.56 19.58", "Mo 0.02 2.33 19.85", "Mo 6.45 4.72 20.10", "Mo 5.16 7.11 20.37", "Mo 5.16 1.89 20.66", "Mo 3.88 4.28 20.91", "Mo 2.60 6.68 21.18", "Mo 2.60 1.46 21.45", "Mo 1.32 3.84 21.69", "Mo 0.01 6.28 21.95", "Mo 0.02 1.02 22.29", "Mo 6.44 3.39 22.49", "Mo 5.18 5.78 22.75", "Mo 5.16 0.58 23.03", "Mo 3.88 2.94 23.35", "Mo 2.61 5.35 23.54", "Mo 2.60 0.21 23.91", "Mo 1.30 2.61 24.05", "Mo 0.06 5.08 24.15", "Mo 6.44 7.31 24.75", "Mo 6.39 1.94 24.99", "Mo 5.16 4.27 25.16", "Mo 3.83 6.75 25.23"]}, "run_times": ["search for the boundary's low forms, on the learned potential NEP89 (in LAMMPS) and the learned potential PET-MAD, 2 runs: 426 to 431 s each on 16 vCPUs (AMD EPYC).", "r²SCAN relaxation of the bulk, in our DFT code (1 atoms): 12 s on 16 vCPUs (AMD EPYC).", "r²SCAN relaxation of one form of the boundary, with single points of it and of the perfect crystal, in our DFT code, 3 runs (92 to 94 atoms): 676 to 944 s each on 16 vCPUs (AMD EPYC).", "r²SCAN relaxation of one form of the boundary, with single points of it and of the perfect crystal, in our DFT code, 2 runs (190 atoms): 915 to 1,459 s each on 32 vCPUs (AMD EPYC).", "r²SCAN single points of the bicrystal and the perfect crystal, in our DFT code, 2 runs (94 atoms): 2,632 to 2,643 s each on 16 vCPUs (AMD EPYC).", "search for the weakest cut, on the learned potential PET-MAD (94 atoms): 98 s on 16 vCPUs (AMD EPYC).", "r²SCAN relaxation and single point of the cleaved cell, in our DFT code, 2 runs (94 atoms): 2,042 to 2,174 s each on 32 vCPUs (AMD EPYC).", "PBEsol relaxation of the bulk, in our DFT code (1 atoms): 13 s on 16 vCPUs (AMD EPYC).", "PBEsol single points of the bicrystal and the perfect crystal, in our DFT code (94 atoms): 1,226 s on 16 vCPUs (AMD EPYC).", "PBEsol single point of the cleaved cell, in our DFT code (94 atoms): 458 s on 32 vCPUs (AMD EPYC).", "RPBE relaxation of the bulk, in our DFT code (1 atoms): 13 s on 16 vCPUs (AMD EPYC).", "RPBE single points of the bicrystal and the perfect crystal, in our DFT code (94 atoms): 1,516 s on 16 vCPUs (AMD EPYC).", "RPBE single point of the cleaved cell, in our DFT code (94 atoms): 464 s on 32 vCPUs (AMD EPYC).", "r²SCAN single points of the bicrystal and the perfect crystal, in our DFT code (190 atoms): 2,707 s on 32 vCPUs (AMD EPYC)."]}